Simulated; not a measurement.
{"formula": "Li3RhO3", "space_group": "R-3", "property": "effective masses", "method": {"name": "r²SCAN without spin–orbit coupling or phonons, as the bare bands' conductivity masses, averaged over each edge's carriers at 300 K", "program": "The DFT code and BoltzTraP2 26.3.1"}, "notes": ["A carrier's mass is the harmonic mean over directions.", "The distance to the next band is the least at one k-point, among the states within 0.1 eV of the edge.", "Coordinates of k are in the reciprocal axes of the conventional cell.", "The remaining notes are on the crystal's structure and ground state.", "In our tests on compounds of Rh, Ir, Pd, Pt or Au with oxygen or a halogen, the gap in r²SCAN was typically 30 to 50% narrower than HSE06's, which may itself be too wide."], "caution": "Some of these results are doubtful; see the notes after them.", "values": {"electron_mass_mₑ": 4.2, "electron_masses_by_direction_mₑ": {"in the ab plane": 4.0, "along c": 4.6}, "electron_density_of_states_mass_mₑ": 13, "effective_density_of_conduction_states_at_300_K_per_cm3": 1.2e+21, "conduction_bottom_at": "zone-boundary point k = (0, 0.5, 1)", "distance_to_the_next_conduction_band_eV": 0.03, "hole_mass_mₑ": 4.4, "hole_masses_by_direction_mₑ": {"in the ab plane": 3.4, "along c": 11}, "hole_density_of_states_mass_mₑ": 12, "effective_density_of_valence_states_at_300_K_per_cm3": 9.8e+20, "valence_top_at": "zone-boundary point k = (0.5, 0, 0.5)", "distance_to_the_next_valence_band_eV": 0.02}, "structure": {"cell": {"a": 5.512, "c": 14.247}, "sites": [["Li", "18f", 0.0127, 0.2929, 0.1116], ["Rh", "6c", 0, 0, 0.3341], ["O", "18f", 0.0092, 0.3711, 0.9195]], "relaxed_in": "r²SCAN", "starting_structure": "a calculated one from the Alexandria database"}, "ground_state": {"method": "r²SCAN", "program": "dft", "energy_above_hull_meV_per_atom": 33, "magnetic_order": "none"}, "notes_on_the_results": {"notes": ["The gap of these bands, 2.05 eV, is well under HSE06's with spin–orbit coupling, 3.54, but HSE06 can overstate the gaps of such compounds, so either may be the nearer."], "on_the_method": {"known_error": "We have no test on bands as narrow as its electrons' and holes', whose masses depend strongly on the functional, and whose real carriers often hop as small polarons."}}, "run_times": {"this_property": ["r²SCAN single point with band energies (14 atoms, 4×4×4 k-mesh, bands at 74 k-points): 14 s on 4 vCPUs (Intel Xeon).", "r²SCAN single point with band energies, 4 runs (14 atoms, 4×4×4 k-mesh): from 7 s (bands at 290 k-points) to 19 s (bands at 320 k-points) on 16 vCPUs, summing to 43 s.", "BoltzTraP2, band interpolation and Boltzmann transport (14 atoms, 8 bands, 600 irreducible k-points): 9 s on 4 vCPUs (AMD EPYC).", "Together these used 13 vCPU-minutes."]}}